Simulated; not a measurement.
{"formula": "ZnS", "space_group": "P3m1", "property": "electric field gradients and quadrupole couplings", "method": {"name": "r²SCAN", "program": "dft", "known_error": "In our tests on 74 crystals, 83 quadrupole couplings of various elements lay typically 10% from the measured ones, and within 25% four times in five, though small ones can be far off."}, "notes": ["The gradients are for atoms at rest. Vzz is the tensor's principal value of largest size. A coupling is the size of eQVzz/h, for the isotope's tabulated quadrupole moment Q (Stone, IAEA, INDC(NDS)-0833, 2021). A site's number counts its element's sites in the structure's order.", "The remaining notes are on the crystal's structure and ground state.", "The gap in r²SCAN is typically 20 to 30% too narrow, by our tests."], "structure": {"cell": {"a": 3.81, "c": 56.044}, "sites": [["Zn", "1a", 0, 0, 0], ["Zn", "1a", 0, 0, 0.1112], ["Zn", "1a", 0, 0, 0.2778], ["Zn", "1a", 0, 0, 0.4444], ["Zn", "1a", 0, 0, 0.6666], ["Zn", "1a", 0, 0, 0.7778], ["Zn", "1b", "1/3", "2/3", 0.0556], ["Zn", "1b", "1/3", "2/3", 0.2222], ["Zn", "1b", "1/3", "2/3", 0.3888], ["Zn", "1b", "1/3", "2/3", 0.5555], ["Zn", "1b", "1/3", "2/3", 0.7222], ["Zn", "1b", "1/3", "2/3", 0.8889], ["Zn", "1c", "2/3", "1/3", 0.1667], ["Zn", "1c", "2/3", "1/3", 0.3333], ["Zn", "1c", "2/3", "1/3", 0.4999], ["Zn", "1c", "2/3", "1/3", 0.6111], ["Zn", "1c", "2/3", "1/3", 0.8333], ["Zn", "1c", "2/3", "1/3", 0.9445], ["S", "1a", 0, 0, 0.0416], ["S", "1a", 0, 0, 0.1528], ["S", "1a", 0, 0, 0.3194], ["S", "1a", 0, 0, 0.486], ["S", "1a", 0, 0, 0.7082], ["S", "1a", 0, 0, 0.8194], ["S", "1b", "1/3", "2/3", 0.0973], ["S", "1b", "1/3", "2/3", 0.2639], ["S", "1b", "1/3", "2/3", 0.4305], ["S", "1b", "1/3", "2/3", 0.5972], ["S", "1b", "1/3", "2/3", 0.7639], ["S", "1b", "1/3", "2/3", 0.9306], ["S", "1c", "2/3", "1/3", 0.2084], ["S", "1c", "2/3", "1/3", 0.3749], ["S", "1c", "2/3", "1/3", 0.5415], ["S", "1c", "2/3", "1/3", 0.6527], ["S", "1c", "2/3", "1/3", 0.8749], ["S", "1c", "2/3", "1/3", 0.9861]], "relaxed_in": "r²SCAN", "starting_structure": "a calculated one from the Materials Project"}, "values": {"sites": {"Zn1": {"Vzz_1e21_V_per_m2": 0.026, "asymmetry": 0.0, "Vzz_axis": "along c (towards a neighbouring S)", "isotope": "67Zn", "quadrupole_coupling_size_MHz": 0.078, "highest_NQR_line_MHz": 0.023}, "Zn2": {"Vzz_1e21_V_per_m2": 0.04, "asymmetry": 0.0, "Vzz_axis": "along c (towards a neighbouring S)", "isotope": "67Zn", "quadrupole_coupling_size_MHz": 0.119, "highest_NQR_line_MHz": 0.036}, "Zn3": {"Vzz_1e21_V_per_m2": 0.01, "asymmetry": 0.0, "Vzz_axis": "along c (towards a neighbouring S)", "isotope": "67Zn", "quadrupole_coupling_size_MHz": 0.028, "highest_NQR_line_MHz": 0.008}, "Zn4": {"Vzz_1e21_V_per_m2": 0.007, "asymmetry": 0.0, "Vzz_axis": "along c (towards a neighbouring S)", "isotope": "67Zn", "quadrupole_coupling_size_MHz": 0.02, "highest_NQR_line_MHz": 0.006}, "Zn5": {"Vzz_1e21_V_per_m2": 0.025, "asymmetry": 0.0, "Vzz_axis": "along c (towards a neighbouring S)", "isotope": "67Zn", "quadrupole_coupling_size_MHz": 0.075, "highest_NQR_line_MHz": 0.023}, "Zn6": {"Vzz_1e21_V_per_m2": 0.039, "asymmetry": 0.0, "Vzz_axis": "along c (towards a neighbouring S)", "isotope": "67Zn", "quadrupole_coupling_size_MHz": 0.115, "highest_NQR_line_MHz": 0.035}, "Zn7": {"Vzz_1e21_V_per_m2": -0.077, "asymmetry": 0.0, "Vzz_axis": "along c (towards a neighbouring S)", "isotope": "67Zn", "quadrupole_coupling_size_MHz": 0.229, "highest_NQR_line_MHz": 0.069}, "Zn8": {"Vzz_1e21_V_per_m2": 0.009, "asymmetry": 0.0, "Vzz_axis": "along c (towards a neighbouring S)", "isotope": "67Zn", "quadrupole_coupling_size_MHz": 0.028, "highest_NQR_line_MHz": 0.008}, "Zn9": {"Vzz_1e21_V_per_m2": 0.008, "asymmetry": 0.0, "Vzz_axis": "along c (towards a neighbouring S)", "isotope": "67Zn", "quadrupole_coupling_size_MHz": 0.023, "highest_NQR_line_MHz": 0.007}, "Zn10": {"Vzz_1e21_V_per_m2": -0.079, "asymmetry": 0.0, "Vzz_axis": "along c (towards a neighbouring S)", "isotope": "67Zn", "quadrupole_coupling_size_MHz": 0.234, "highest_NQR_line_MHz": 0.07}, "Zn11": {"Vzz_1e21_V_per_m2": -0.078, "asymmetry": 0.0, "Vzz_axis": "along c (towards a neighbouring S)", "isotope": "67Zn", "quadrupole_coupling_size_MHz": 0.231, "highest_NQR_line_MHz": 0.069}, "Zn12": {"Vzz_1e21_V_per_m2": -0.078, "asymmetry": 0.0, "Vzz_axis": "along c (towards a neighbouring S)", "isotope": "67Zn", "quadrupole_coupling_size_MHz": 0.231, "highest_NQR_line_MHz": 0.069}, "Zn13": {"Vzz_1e21_V_per_m2": 0.011, "asymmetry": 0.0, "Vzz_axis": "along c (towards a neighbouring S)", "isotope": "67Zn", "quadrupole_coupling_size_MHz": 0.031, "highest_NQR_line_MHz": 0.009}, "Zn14": {"Vzz_1e21_V_per_m2": 0.009, "asymmetry": 0.0, "Vzz_axis": "along c (towards a neighbouring S)", "isotope": "67Zn", "quadrupole_coupling_size_MHz": 0.026, "highest_NQR_line_MHz": 0.008}, "Zn15": {"Vzz_1e21_V_per_m2": 0.024, "asymmetry": 0.0, "Vzz_axis": "along c (towards a neighbouring S)", "isotope": "67Zn", "quadrupole_coupling_size_MHz": 0.069, "highest_NQR_line_MHz": 0.021}, "Zn16": {"Vzz_1e21_V_per_m2": 0.038, "asymmetry": 0.0, "Vzz_axis": "along c (towards a neighbouring S)", "isotope": "67Zn", "quadrupole_coupling_size_MHz": 0.113, "highest_NQR_line_MHz": 0.034}, "Zn17": {"Vzz_1e21_V_per_m2": 0.026, "asymmetry": 0.0, "Vzz_axis": "along c (towards a neighbouring S)", "isotope": "67Zn", "quadrupole_coupling_size_MHz": 0.076, "highest_NQR_line_MHz": 0.023}, "Zn18": {"Vzz_1e21_V_per_m2": 0.039, "asymmetry": 0.0, "Vzz_axis": "along c (towards a neighbouring S)", "isotope": "67Zn", "quadrupole_coupling_size_MHz": 0.115, "highest_NQR_line_MHz": 0.035}, "S1": {"Vzz_1e21_V_per_m2": 0.079, "asymmetry": 0.0, "isotope": "33S", "quadrupole_coupling_size_MHz": 0.132, "highest_NQR_line_MHz": 0.066}, "S2": {"Vzz_1e21_V_per_m2": 0.015, "asymmetry": 0.0, "isotope": "33S", "quadrupole_coupling_size_MHz": 0.025, "highest_NQR_line_MHz": 0.012}, "S3": {"Vzz_1e21_V_per_m2": 0.007, "asymmetry": 0.0, "isotope": "33S", "quadrupole_coupling_size_MHz": 0.012, "highest_NQR_line_MHz": 0.006}, "S4": {"Vzz_1e21_V_per_m2": 0.0}, "S5": {"Vzz_1e21_V_per_m2": 0.076, "asymmetry": 0.0, "isotope": "33S", "quadrupole_coupling_size_MHz": 0.128, "highest_NQR_line_MHz": 0.064}, "S6": {"Vzz_1e21_V_per_m2": 0.014, "asymmetry": 0.0, "isotope": "33S", "quadrupole_coupling_size_MHz": 0.023, "highest_NQR_line_MHz": 0.012}, "S7": {"Vzz_1e21_V_per_m2": 0.2, "asymmetry": 0.0, "isotope": "33S", "quadrupole_coupling_size_MHz": 0.339, "highest_NQR_line_MHz": 0.169}, "S8": {"Vzz_1e21_V_per_m2": 0.007, "asymmetry": 0.0, "isotope": "33S", "quadrupole_coupling_size_MHz": 0.012, "highest_NQR_line_MHz": 0.006}, "S9": {"Vzz_1e21_V_per_m2": 0.006, "asymmetry": 0.0, "isotope": "33S", "quadrupole_coupling_size_MHz": 0.0098, "highest_NQR_line_MHz": 0.0049}, "S10": {"Vzz_1e21_V_per_m2": 0.2, "asymmetry": 0.0, "isotope": "33S", "quadrupole_coupling_size_MHz": 0.335, "highest_NQR_line_MHz": 0.168}, "S11": {"Vzz_1e21_V_per_m2": 0.2, "asymmetry": 0.0, "isotope": "33S", "quadrupole_coupling_size_MHz": 0.336, "highest_NQR_line_MHz": 0.168}, "S12": {"Vzz_1e21_V_per_m2": 0.2, "asymmetry": 0.0, "isotope": "33S", "quadrupole_coupling_size_MHz": 0.336, "highest_NQR_line_MHz": 0.168}, "S13": {"Vzz_1e21_V_per_m2": 0.007, "asymmetry": 0.0, "isotope": "33S", "quadrupole_coupling_size_MHz": 0.011, "highest_NQR_line_MHz": 0.006}, "S14": {"Vzz_1e21_V_per_m2": 0.006, "asymmetry": 0.0, "isotope": "33S", "quadrupole_coupling_size_MHz": 0.011, "highest_NQR_line_MHz": 0.005}, "S15": {"Vzz_1e21_V_per_m2": 0.077, "asymmetry": 0.0, "isotope": "33S", "quadrupole_coupling_size_MHz": 0.129, "highest_NQR_line_MHz": 0.065}, "S16": {"Vzz_1e21_V_per_m2": 0.012, "asymmetry": 0.0, "isotope": "33S", "quadrupole_coupling_size_MHz": 0.02, "highest_NQR_line_MHz": 0.01}, "S17": {"Vzz_1e21_V_per_m2": 0.079, "asymmetry": 0.0, "isotope": "33S", "quadrupole_coupling_size_MHz": 0.132, "highest_NQR_line_MHz": 0.066}, "S18": {"Vzz_1e21_V_per_m2": 0.013, "asymmetry": 0.0, "isotope": "33S", "quadrupole_coupling_size_MHz": 0.022, "highest_NQR_line_MHz": 0.011}}}, "ground_state": {"method": "r²SCAN", "program": "dft", "energy_above_hull_meV_per_atom": 0, "magnetic_order": "none"}, "notes_on_the_results": {"notes": ["At S4, Vzz is under 0.005 in size, and is counted as zero."]}, "run_times": {"this_property": ["r²SCAN single point with electric field gradients (36 atoms, 100 k-points): 26 s on 16 vCPUs (AMD EPYC)."]}}